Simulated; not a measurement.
{"material": "amorphous P₂O₅ on 4H-SiC", "family": "amorphous insulators on GaN and silicon carbide", "design": {"channel": "4H-SiC", "host": "P", "guest": null, "share": 0.3, "nitrogen": 0}, "what": "one periodic stack of amorphous P₂O₅ and 4H-SiC(0001), with two interfaces", "formula": "C120H24O87P30Si120", "method": "Quenched from the melt with the learned potential PET-MAD, and partly relaxed in r²SCAN with the channel's inner planes held. The barriers use this stack's line-up, HSE06 edges for the channel, and dielectric-dependent PBE0 edges for the vibrating glass. The channel is two mirrored halves, whose backs are capped with hydrogen and face each other across a gap.", "check_against_measurements": {"summary": "Barriers for holes were compared with 18 photoemission values from three groups, mostly of simple oxides on GaN. A change of insulator within one group's values was 0.63 eV off, against 1.03 eV for predicting no change, but among the metal oxides alone it was hardly better than predicting no change. Barriers for electrons failed the same check (1.6 eV off, no better than no change), and oxynitrides, the interface's own dipole and the other properties are unchecked.", "properties": {"barrier for holes": {"bar": "missed, with an error in a change of 0.63 eV, where 0.5 was allowed and predicting no change gives 1.03", "least_change_taken_as_resolved": "0.65 eV"}}, "failed": {"barrier for electrons": "an error in a change of 1.63 eV, against a bar of 0.50 and 1.60 for predicting no change"}}, "known_limit": "Against 12 measured cases on GaN and SiC, ten of this method's conduction edges were within about 0.8 eV, as often high as low. MgO's was about 3 eV too low, and that of an oxide of Al and Ti 1.5 eV too high. So a change in the barrier for electrons between insulators was no better than predicting none.", "caveats": ["By our own rule, a cell is partly crystallised if its cations' strongest Bragg peak is over half a perfect crystal's. Glassy ones have 0.15 to 0.4 of it, and some lie between.", "The hybrid's gaps of these glasses can miss those of real films by about 2 eV either way. Silica's is 9.9 eV against a measured 8.9 (Afanas'ev and Stesmans, 2000), and MgO's barriers on GaN are 2.3 eV for holes and 0.1 for electrons, against a measured 1.2 and 2.8 (Supardan and colleagues, 2019)."], "quench_ps": 13.8, "partly_crystallised": false, "strongest_bragg_peak_of_the_cations": 0.306, "barriers_ev": {"electrons": null, "holes": null}, "r2scan_gap_at_one_k_point_ev": 0.049, "largest_force_left_ev_angstrom": 1.846, "structure_from_learned_potential": {"lattice_angstrom": [[9.228, 5.328, 0.0], [-9.228, 5.328, 0.0], [0.0, 0.0, 50.359]], "sites_fractional": [["Si", 0.004, 0.5094, 0.5438], ["Si", 0.1692, 0.834, 0.5423], ["Si", 0.9989, 0.9977, 0.5429], ["Si", 0.1688, 0.3379, 0.5426], ["Si", 0.3281, 0.6678, 0.5437], ["Si", 0.3355, 0.1661, 0.5435], ["Si", 0.4961, 0.5023, 0.5447], ["Si", 0.6709, 0.8356, 0.5442], ["Si", 0.4999, 0.003, 0.5435], ["Si", 0.6584, 0.3269, 0.5455], ["Si", 0.8322, 0.6688, 0.5443], ["Si", 0.8371, 0.1693, 0.545], ["C", 0.167, 0.669, 0.5295], ["C", 0.3338, 0.0008, 0.5305], ["C", 0.1665, 0.1666, 0.5328], ["C", 0.3331, 0.5038, 0.5312], ["C", 0.5016, 0.8341, 0.5337], ["C", 0.4989, 0.336, 0.532], ["C", 0.6662, 0.6675, 0.5322], ["C", 0.8346, 0.0027, 0.5317], ["C", 0.6699, 0.1679, 0.5321], ["C", 0.8289, 0.4985, 0.5343], ["C", 0.9998, 0.8321, 0.5314], ["C", 0.0003, 0.3376, 0.5326], ["Si", 0.1668, 0.6668, 0.4931], ["Si", 0.3335, 0.0001, 0.4935], ["Si", 0.1668, 0.1664, 0.4941], ["Si", 0.3334, 0.5009, 0.4938], ["Si", 0.5004, 0.8334, 0.4945], ["Si", 0.5001, 0.334, 0.4943], ["Si", 0.6664, 0.6666, 0.4942], ["Si", 0.8331, 0.0005, 0.4939], ["Si", 0.6675, 0.1671, 0.4943], ["Si", 0.832, 0.4995, 0.4947], ["Si", 0.9997, 0.8328, 0.4937], ["Si", 0.9998, 0.3343, 0.4943], ["C", 0.1667, 0.5, 0.4818], ["C", 0.3333, 0.8333, 0.4818], ["C", 0.1667, 1.0, 0.4818], ["C", 0.3333, 0.3333, 0.4818], ["C", 0.5, 0.6667, 0.4818], ["C", 0.5, 0.1667, 0.4818], ["C", 0.6667, 0.5, 0.4818], ["C", 0.8333, 0.8333, 0.4818], ["C", 0.6667, 1.0, 0.4818], ["C", 0.8333, 0.3333, 0.4818], ["C", 0.0, 0.6667, 0.4818], ["C", 0.0, 0.1667, 0.4818], ["Si", 0.1667, 0.5, 0.4442], ["Si", 0.3333, 0.8333, 0.4442], ["Si", 0.1667, 1.0, 0.4442], ["Si", 0.3333, 0.3333, 0.4442], ["Si", 0.5, 0.6667, 0.4442], ["Si", 0.5, 0.1667, 0.4442], ["Si", 0.6667, 0.5, 0.4442], ["Si", 0.8333, 0.8333, 0.4442], ["Si", 0.6667, 1.0, 0.4442], ["Si", 0.8333, 0.3333, 0.4442], ["Si", 0.0, 0.6667, 0.4442], ["Si", 0.0, 0.1667, 0.4442], ["C", 0.1667, 0.6667, 0.4317], ["C", 0.3333, 0.0, 0.4317], ["C", 0.1667, 0.1667, 0.4317], ["C", 0.3333, 0.5, 0.4317], ["C", 0.5, 0.8333, 0.4317], ["C", 0.5, 0.3333, 0.4317], ["C", 0.6667, 0.6667, 0.4317], ["C", 0.8333, 0.0, 0.4317], ["C", 0.6667, 0.1667, 0.4317], ["C", 0.8333, 0.5, 0.4317], ["C", 0.0, 0.8333, 0.4317], ["C", 0.0, 0.3333, 0.4317], ["Si", 0.1667, 0.6667, 0.3942], ["Si", 0.3333, 0.0, 0.3942], ["Si", 0.1667, 0.1667, 0.3942], ["Si", 0.3333, 0.5, 0.3942], ["Si", 0.5, 0.8333, 0.3942], ["Si", 0.5, 0.3333, 0.3942], ["Si", 0.6667, 0.6667, 0.3942], ["Si", 0.8333, 0.0, 0.3942], ["Si", 0.6667, 0.1667, 0.3942], ["Si", 0.8333, 0.5, 0.3942], ["Si", 0.0, 0.8333, 0.3942], ["Si", 0.0, 0.3333, 0.3942], ["C", 1.0, 0.5, 0.3818], ["C", 0.1667, 0.8333, 0.3818], ["C", 0.0, 0.0, 0.3818], ["C", 0.1667, 0.3333, 0.3818], ["C", 0.3333, 0.6667, 0.3818], ["C", 0.3333, 0.1667, 0.3818], ["C", 0.5, 0.5, 0.3818], ["C", 0.6667, 0.8333, 0.3818], ["C", 0.5, 1.0, 0.3818], ["C", 0.6667, 0.3333, 0.3818], ["C", 0.8333, 0.6667, 0.3818], ["C", 0.8333, 0.1667, 0.3818], ["Si", 1.0, 0.5, 0.3442], ["Si", 0.1667, 0.8333, 0.3442], ["Si", 0.0, 0.0, 0.3442], ["Si", 0.1667, 0.3333, 0.3442], ["Si", 0.3333, 0.6667, 0.3442], ["Si", 0.3333, 0.1667, 0.3442], ["Si", 0.5, 0.5, 0.3442], ["Si", 0.6667, 0.8333, 0.3442], ["Si", 0.5, 1.0, 0.3442], ["Si", 0.6667, 0.3333, 0.3442], ["Si", 0.8333, 0.6667, 0.3442], ["Si", 0.8333, 0.1667, 0.3442], ["C", 0.1667, 0.6667, 0.3317], ["C", 0.3333, 0.0, 0.3317], ["C", 0.1667, 0.1667, 0.3317], ["C", 0.3333, 0.5, 0.3317], ["C", 0.5, 0.8333, 0.3317], ["C", 0.5, 0.3333, 0.3317], ["C", 0.6667, 0.6667, 0.3317], ["C", 0.8333, 0.0, 0.3317], ["C", 0.6667, 0.1667, 0.3317], ["C", 0.8333, 0.5, 0.3317], ["C", 0.0, 0.8333, 0.3317], ["C", 0.0, 0.3333, 0.3317], ["H", 0.1667, 0.6667, 0.3104], ["H", 0.3333, 0.0, 0.3104], ["H", 0.1667, 0.1667, 0.3104], ["H", 0.3333, 0.5, 0.3104], ["H", 0.5, 0.8333, 0.3104], ["H", 0.5, 0.3333, 0.3104], ["H", 0.6667, 0.6667, 0.3104], ["H", 0.8333, 0.0, 0.3104], ["H", 0.6667, 0.1667, 0.3104], ["H", 0.8333, 0.5, 0.3104], ["H", 0.0, 0.8333, 0.3104], ["H", 0.0, 0.3333, 0.3104], ["Si", 0.9993, 0.501, 0.002], ["Si", 0.1648, 0.828, 0.0009], ["Si", 0.0075, 0.006, 0.0009], ["Si", 0.1699, 0.3379, 0.0024], ["Si", 0.335, 0.6637, 0.0007], ["Si", 0.3276, 0.1652, 0.999], ["Si", 0.498, 0.4994, 0.0012], ["Si", 0.6713, 0.8395, 0.9992], ["Si", 0.4991, 0.0021, 1.0], ["Si", 0.6684, 0.3324, 0.0006], ["Si", 0.8387, 0.6677, 0.0005], ["Si", 0.8315, 0.1614, 0.9998], ["C", 0.1699, 0.6653, 0.0131], ["C", 0.3305, 0.9993, 0.0114], ["C", 0.1693, 0.1712, 0.0135], ["C", 0.3356, 0.502, 0.0145], ["C", 0.5008, 0.8339, 0.0112], ["C", 0.4985, 0.3312, 0.0112], ["C", 0.6689, 0.6684, 0.0103], ["C", 0.8371, 1.0, 0.0126], ["C", 0.6673, 0.1652, 0.0125], ["C", 0.8326, 0.5001, 0.0134], ["C", 0.0023, 0.8356, 0.0127], ["C", 0.9979, 0.3317, 0.0115], ["Si", 0.1677, 0.6666, 0.0506], ["Si", 0.3327, 0.0, 0.0499], ["Si", 0.1674, 0.1675, 0.0507], ["Si", 0.3338, 0.5005, 0.0512], ["Si", 0.5002, 0.8335, 0.0498], ["Si", 0.4992, 0.3325, 0.0498], ["Si", 0.6673, 0.6674, 0.0497], ["Si", 0.8338, 0.9998, 0.0502], ["Si", 0.6668, 0.1662, 0.0502], ["Si", 0.8329, 0.4999, 0.0507], ["Si", 0.0004, 0.8339, 0.0504], ["Si", 0.999, 0.3326, 0.0502], ["C", 0.1667, 0.5, 0.0624], ["C", 0.3333, 0.8333, 0.0624], ["C", 0.1667, 1.0, 0.0624], ["C", 0.3333, 0.3333, 0.0624], ["C", 0.5, 0.6667, 0.0624], ["C", 0.5, 0.1667, 0.0624], ["C", 0.6667, 0.5, 0.0624], ["C", 0.8333, 0.8333, 0.0624], ["C", 0.6667, 1.0, 0.0624], ["C", 0.8333, 0.3333, 0.0624], ["C", 0.0, 0.6667, 0.0624], ["C", 0.0, 0.1667, 0.0624], ["Si", 0.1667, 0.5, 0.1], ["Si", 0.3333, 0.8333, 0.1], ["Si", 0.1667, 1.0, 0.1], ["Si", 0.3333, 0.3333, 0.1], ["Si", 0.5, 0.6667, 0.1], ["Si", 0.5, 0.1667, 0.1], ["Si", 0.6667, 0.5, 0.1], ["Si", 0.8333, 0.8333, 0.1], ["Si", 0.6667, 1.0, 0.1], ["Si", 0.8333, 0.3333, 0.1], ["Si", 0.0, 0.6667, 0.1], ["Si", 0.0, 0.1667, 0.1], ["C", 0.1667, 0.6667, 0.1125], ["C", 0.3333, 0.0, 0.1125], ["C", 0.1667, 0.1667, 0.1125], ["C", 0.3333, 0.5, 0.1125], ["C", 0.5, 0.8333, 0.1125], ["C", 0.5, 0.3333, 0.1125], ["C", 0.6667, 0.6667, 0.1125], ["C", 0.8333, 0.0, 0.1125], ["C", 0.6667, 0.1667, 0.1125], ["C", 0.8333, 0.5, 0.1125], ["C", 0.0, 0.8333, 0.1125], ["C", 0.0, 0.3333, 0.1125], ["Si", 0.1667, 0.6667, 0.15], ["Si", 0.3333, 0.0, 0.15], ["Si", 0.1667, 0.1667, 0.15], ["Si", 0.3333, 0.5, 0.15], ["Si", 0.5, 0.8333, 0.15], ["Si", 0.5, 0.3333, 0.15], ["Si", 0.6667, 0.6667, 0.15], ["Si", 0.8333, 0.0, 0.15], ["Si", 0.6667, 0.1667, 0.15], ["Si", 0.8333, 0.5, 0.15], ["Si", 0.0, 0.8333, 0.15], ["Si", 0.0, 0.3333, 0.15], ["C", 1.0, 0.5, 0.1624], ["C", 0.1667, 0.8333, 0.1624], ["C", 0.0, 0.0, 0.1624], ["C", 0.1667, 0.3333, 0.1624], ["C", 0.3333, 0.6667, 0.1624], ["C", 0.3333, 0.1667, 0.1624], ["C", 0.5, 0.5, 0.1624], ["C", 0.6667, 0.8333, 0.1624], ["C", 0.5, 1.0, 0.1624], ["C", 0.6667, 0.3333, 0.1624], ["C", 0.8333, 0.6667, 0.1624], ["C", 0.8333, 0.1667, 0.1624], ["Si", 1.0, 0.5, 0.2], ["Si", 0.1667, 0.8333, 0.2], ["Si", 0.0, 0.0, 0.2], ["Si", 0.1667, 0.3333, 0.2], ["Si", 0.3333, 0.6667, 0.2], ["Si", 0.3333, 0.1667, 0.2], ["Si", 0.5, 0.5, 0.2], ["Si", 0.6667, 0.8333, 0.2], ["Si", 0.5, 1.0, 0.2], ["Si", 0.6667, 0.3333, 0.2], ["Si", 0.8333, 0.6667, 0.2], ["Si", 0.8333, 0.1667, 0.2], ["C", 0.1667, 0.6667, 0.2125], ["C", 0.3333, 0.0, 0.2125], ["C", 0.1667, 0.1667, 0.2125], ["C", 0.3333, 0.5, 0.2125], ["C", 0.5, 0.8333, 0.2125], ["C", 0.5, 0.3333, 0.2125], ["C", 0.6667, 0.6667, 0.2125], ["C", 0.8333, 0.0, 0.2125], ["C", 0.6667, 0.1667, 0.2125], ["C", 0.8333, 0.5, 0.2125], ["C", 0.0, 0.8333, 0.2125], ["C", 0.0, 0.3333, 0.2125], ["H", 0.1667, 0.6667, 0.2338], ["H", 0.3333, 0.0, 0.2338], ["H", 0.1667, 0.1667, 0.2338], ["H", 0.3333, 0.5, 0.2338], ["H", 0.5, 0.8333, 0.2338], ["H", 0.5, 0.3333, 0.2338], ["H", 0.6667, 0.6667, 0.2338], ["H", 0.8333, 0.0, 0.2338], ["H", 0.6667, 0.1667, 0.2338], ["H", 0.8333, 0.5, 0.2338], ["H", 0.0, 0.8333, 0.2338], ["H", 0.0, 0.3333, 0.2338], ["O", 0.7062, 0.333, 0.7732], ["O", 0.7456, 0.3425, 0.6306], ["O", 0.2903, 0.4503, 0.6182], ["O", 0.0278, 0.5519, 0.5756], ["O", 0.8461, 0.1263, 0.7561], ["O", 0.9923, 0.6358, 0.9269], ["O", 0.2533, 0.2985, 0.8074], ["P", 0.5023, 0.0185, 0.9364], ["O", 0.1689, 0.6878, 0.618], ["P", 0.9026, 0.1933, 0.608], ["O", 0.7064, 0.8431, 0.5776], ["O", 0.0343, 0.0321, 0.9688], ["P", 0.6722, 0.3426, 0.9373], ["O", 0.8086, 0.3412, 0.6784], ["O", 0.335, 0.6343, 0.9668], ["O", 0.8526, 0.6618, 0.6465], ["O", 0.9113, 0.4786, 0.8844], ["P", 0.7665, 0.0035, 0.947], ["O", 0.99, 0.2244, 0.7988], ["P", 0.3511, 0.4686, 0.8119], ["O", 0.3516, 0.1561, 0.5758], ["O", 0.728, 0.6212, 0.7765], ["O", 0.2053, 0.3298, 0.8855], ["P", 0.3303, 0.4937, 0.9565], ["O", 0.0939, 0.3175, 0.8424], ["P", 0.034, 0.9865, 0.6796], ["O", 0.1452, 0.9608, 0.9307], ["O", 0.4001, 0.9735, 0.6951], ["O", 0.85, 0.1648, 0.578], ["O", 0.1614, 0.2078, 0.9305], ["O", 0.0536, 0.1812, 0.6111], ["P", 0.9587, 0.4663, 0.9106], ["O", 0.7952, 0.1045, 0.6273], ["O", 0.8236, 0.1376, 0.9673], ["O", 0.3003, 0.1567, 0.9664], ["O", 0.125, 0.2833, 0.7547], ["O", 0.1017, 0.5473, 0.7111], ["O", 0.5623, 0.655, 0.6188], ["O", 0.0696, 0.9509, 0.7049], ["O", 0.0671, 0.3618, 0.6576], ["O", 0.5879, 0.6599, 0.6776], ["O", 0.4941, 0.0219, 0.5756], ["P", 0.6678, 0.2953, 0.6558], ["O", 0.6444, 0.0098, 0.9308], ["O", 0.6232, 0.2907, 0.5777], ["O", 0.5617, 0.7794, 0.7202], ["O", 0.8334, 0.6974, 0.5782], ["O", 0.4857, 0.4287, 0.7532], ["P", 0.4854, 0.5074, 0.6087], ["O", 0.9399, 0.2321, 0.7014], ["O", 0.4672, 0.4972, 0.9685], ["O", 0.4946, 0.0097, 0.9679], ["O", 0.8202, 0.3518, 0.7273], ["O", 0.1937, 0.366, 0.9697], ["P", 0.5623, 0.5486, 0.7713], ["P", 0.8402, 0.8383, 0.5885], ["O", 0.4806, 0.5157, 0.5763], ["O", 0.3279, 0.5738, 0.7355], ["P", 0.984, 0.2453, 0.7666], ["P", 0.8558, 0.691, 0.7532], ["O", 0.6718, 0.111, 0.7062], ["P", 0.0911, 0.2085, 0.8188], ["O", 0.299, 0.6707, 0.5761], ["O", 0.0719, 0.9313, 0.6518], ["O", 0.6043, 0.1173, 0.6594], ["O", 0.3635, 0.4651, 0.8445], ["O", 0.9103, 0.5738, 0.7544], ["O", 0.5407, 0.6857, 0.7661], ["P", 0.2196, 0.4347, 0.8598], ["O", 0.2112, 0.3891, 0.6999], ["O", 0.8642, 0.8971, 0.6692], ["O", 0.8616, 0.8661, 0.6183], ["O", 0.9732, 0.8305, 0.7635], ["O", 0.9986, 0.5238, 0.9697], ["O", 0.55, 0.1808, 0.9298], ["O", 0.6757, 0.3252, 0.9688], ["O", 0.4174, 0.8305, 0.7554], ["O", 0.5734, 0.892, 0.6766], ["O", 0.3341, 0.4719, 0.9268], ["P", 0.2365, 0.5459, 0.7093], ["O", 0.0756, 0.4472, 0.9215], ["O", 0.9772, 0.9688, 0.5759], ["O", 0.1741, 0.8204, 0.575], ["O", 0.4835, 0.3751, 0.6161], ["O", 0.0537, 0.0675, 0.8291], ["P", 0.1588, 0.0781, 0.9469], ["O", 0.4601, 0.1184, 0.6183], ["P", 0.5257, 0.7392, 0.6895], ["P", 0.2822, 0.3153, 0.9097], ["O", 0.0136, 0.3682, 0.6079], ["O", 0.1405, 0.7917, 0.9683], ["O", 0.8691, 0.997, 0.9293], ["O", 0.5684, 0.3307, 0.6694], ["O", 0.8161, 0.3505, 0.929], ["P", 0.4577, 0.7288, 0.7456], ["O", 0.3513, 0.6585, 0.689], ["O", 0.9724, 0.3935, 0.7678], ["O", 0.6492, 0.4609, 0.9303], ["O", 0.3758, 0.9082, 0.9231], ["O", 0.0897, 0.1536, 0.6752], ["P", 0.0027, 0.6588, 0.956], ["O", 0.7867, 0.6884, 0.7276], ["O", 0.6821, 0.8661, 0.9666], ["O", 0.8711, 0.6689, 0.9679], ["O", 0.183, 0.3498, 0.5748], ["O", 0.5065, 0.5104, 0.8022], ["P", 0.902, 0.8145, 0.6465], ["P", 0.5416, 0.0206, 0.684], ["P", 0.1683, 0.6839, 0.5894], ["O", 0.2894, 0.5559, 0.8034], ["P", 0.0765, 0.2918, 0.6816], ["O", 0.3992, 0.286, 0.9063], ["P", 0.4834, 0.1507, 0.5904], ["P", 0.8392, 0.4059, 0.7581], ["O", 0.2149, 0.5595, 0.8694], ["P", 0.8087, 0.2623, 0.7032], ["P", 0.1525, 0.349, 0.6047]]}, "structure_after_r2scan": {"lattice_angstrom": [[9.228, 5.328, 0.0], [-9.228, 5.328, 0.0], [0.0, 0.0, 50.359]], "sites_fractional": [["Si", 0.002, 0.5067, 0.544], ["Si", 0.1657, 0.8325, 0.5424], ["Si", 0.9959, 0.9977, 0.5435], ["Si", 0.1632, 0.3359, 0.5437], ["Si", 0.3262, 0.6666, 0.5439], ["Si", 0.3324, 0.1654, 0.5436], ["Si", 0.4912, 0.5012, 0.5452], ["Si", 0.6689, 0.8348, 0.5451], ["Si", 0.497, 0.0027, 0.5435], ["Si", 0.6556, 0.3273, 0.5454], ["Si", 0.8297, 0.6683, 0.5444], ["Si", 0.8302, 0.1738, 0.5464], ["C", 0.1645, 0.6679, 0.5296], ["C", 0.3304, 0.9994, 0.5305], ["C", 0.164, 0.166, 0.5329], ["C", 0.3285, 0.5018, 0.5312], ["C", 0.5, 0.8338, 0.5338], ["C", 0.4961, 0.3358, 0.5319], ["C", 0.6633, 0.6666, 0.5322], ["C", 0.8316, 0.0051, 0.5327], ["C", 0.6652, 0.1679, 0.5317], ["C", 0.8275, 0.4981, 0.5343], ["C", 0.9976, 0.8324, 0.5312], ["C", 0.9962, 0.3359, 0.5323], ["Si", 0.1664, 0.6664, 0.4934], ["Si", 0.3328, 0.9998, 0.4937], ["Si", 0.1662, 0.1663, 0.4945], ["Si", 0.3324, 0.5004, 0.4942], ["Si", 0.5003, 0.8333, 0.4948], ["Si", 0.4995, 0.334, 0.4945], ["Si", 0.6657, 0.6664, 0.4946], ["Si", 0.8327, 0.0014, 0.4947], ["Si", 0.667, 0.1672, 0.4945], ["Si", 0.8316, 0.4992, 0.495], ["Si", 0.9995, 0.8328, 0.494], ["Si", 0.9989, 0.3338, 0.4946], ["C", 0.1667, 0.5, 0.4818], ["C", 0.3333, 0.8333, 0.4818], ["C", 0.1667, 1.0, 0.4818], ["C", 0.3333, 0.3333, 0.4818], ["C", 0.5, 0.6667, 0.4818], ["C", 0.5, 0.1667, 0.4818], ["C", 0.6667, 0.5, 0.4818], ["C", 0.8333, 0.8333, 0.4818], ["C", 0.6667, 1.0, 0.4818], ["C", 0.8333, 0.3333, 0.4818], ["C", 0.0, 0.6667, 0.4818], ["C", 0.0, 0.1667, 0.4818], ["Si", 0.1667, 0.5, 0.4442], ["Si", 0.3333, 0.8333, 0.4442], ["Si", 0.1667, 1.0, 0.4442], ["Si", 0.3333, 0.3333, 0.4442], ["Si", 0.5, 0.6667, 0.4442], ["Si", 0.5, 0.1667, 0.4442], ["Si", 0.6667, 0.5, 0.4442], ["Si", 0.8333, 0.8333, 0.4442], ["Si", 0.6667, 1.0, 0.4442], ["Si", 0.8333, 0.3333, 0.4442], ["Si", 0.0, 0.6667, 0.4442], ["Si", 0.0, 0.1667, 0.4442], ["C", 0.1667, 0.6667, 0.4317], ["C", 0.3333, 0.0, 0.4317], ["C", 0.1667, 0.1667, 0.4317], ["C", 0.3333, 0.5, 0.4317], ["C", 0.5, 0.8333, 0.4317], ["C", 0.5, 0.3333, 0.4317], ["C", 0.6667, 0.6667, 0.4317], ["C", 0.8333, 0.0, 0.4317], ["C", 0.6667, 0.1667, 0.4317], ["C", 0.8333, 0.5, 0.4317], ["C", 0.0, 0.8333, 0.4317], ["C", 0.0, 0.3333, 0.4317], ["Si", 0.1667, 0.6667, 0.3942], ["Si", 0.3333, 0.0, 0.3942], ["Si", 0.1667, 0.1667, 0.3942], ["Si", 0.3333, 0.5, 0.3942], ["Si", 0.5, 0.8333, 0.3942], ["Si", 0.5, 0.3333, 0.3942], ["Si", 0.6667, 0.6667, 0.3942], ["Si", 0.8333, 0.0, 0.3942], ["Si", 0.6667, 0.1667, 0.3942], ["Si", 0.8333, 0.5, 0.3942], ["Si", 0.0, 0.8333, 0.3942], ["Si", 0.0, 0.3333, 0.3942], ["C", 1.0, 0.5, 0.3818], ["C", 0.1667, 0.8333, 0.3818], ["C", 0.0, 0.0, 0.3818], ["C", 0.1667, 0.3333, 0.3818], ["C", 0.3333, 0.6667, 0.3818], ["C", 0.3333, 0.1667, 0.3818], ["C", 0.5, 0.5, 0.3818], ["C", 0.6667, 0.8333, 0.3818], ["C", 0.5, 1.0, 0.3818], ["C", 0.6667, 0.3333, 0.3818], ["C", 0.8333, 0.6667, 0.3818], ["C", 0.8333, 0.1667, 0.3818], ["Si", 1.0, 0.5, 0.3442], ["Si", 0.1667, 0.8333, 0.3442], ["Si", 0.0, 0.0, 0.3442], ["Si", 0.1667, 0.3333, 0.3442], ["Si", 0.3333, 0.6667, 0.3442], ["Si", 0.3333, 0.1667, 0.3442], ["Si", 0.5, 0.5, 0.3442], ["Si", 0.6667, 0.8333, 0.3442], ["Si", 0.5, 1.0, 0.3442], ["Si", 0.6667, 0.3333, 0.3442], ["Si", 0.8333, 0.6667, 0.3442], ["Si", 0.8333, 0.1667, 0.3442], ["C", 0.1667, 0.6667, 0.3317], ["C", 0.3333, 0.0, 0.3317], ["C", 0.1667, 0.1667, 0.3317], ["C", 0.3333, 0.5, 0.3317], ["C", 0.5, 0.8333, 0.3317], ["C", 0.5, 0.3333, 0.3317], ["C", 0.6667, 0.6667, 0.3317], ["C", 0.8333, 0.0, 0.3317], ["C", 0.6667, 0.1667, 0.3317], ["C", 0.8333, 0.5, 0.3317], ["C", 0.0, 0.8333, 0.3317], ["C", 0.0, 0.3333, 0.3317], ["H", 0.1667, 0.6667, 0.3104], ["H", 0.3333, 0.0, 0.3104], ["H", 0.1667, 0.1667, 0.3104], ["H", 0.3333, 0.5, 0.3104], ["H", 0.5, 0.8333, 0.3104], ["H", 0.5, 0.3333, 0.3104], ["H", 0.6667, 0.6667, 0.3104], ["H", 0.8333, 0.0, 0.3104], ["H", 0.6667, 0.1667, 0.3104], ["H", 0.8333, 0.5, 0.3104], ["H", 0.0, 0.8333, 0.3104], ["H", 0.0, 0.3333, 0.3104], ["Si", 0.9983, 0.5007, 0.0016], ["Si", 0.1637, 0.8277, 0.0007], ["Si", 0.0063, 0.005, 0.0008], ["Si", 0.1684, 0.3369, 0.0022], ["Si", 0.3338, 0.6632, 0.0004], ["Si", 0.3269, 0.1648, 0.9988], ["Si", 0.4965, 0.4986, 0.0006], ["Si", 0.6703, 0.8391, 0.999], ["Si", 0.4985, 0.0016, 0.9996], ["Si", 0.6677, 0.3319, 0.0001], ["Si", 0.8369, 0.6673, 0.0004], ["Si", 0.8309, 0.1613, 0.9996], ["C", 0.169, 0.6649, 0.0129], ["C", 0.3301, 0.9989, 0.0112], ["C", 0.1684, 0.1706, 0.0134], ["C", 0.3346, 0.5013, 0.0143], ["C", 0.5, 0.8337, 0.0111], ["C", 0.4982, 0.3312, 0.0109], ["C", 0.6674, 0.6679, 0.0101], ["C", 0.8363, 0.9997, 0.0125], ["C", 0.6665, 0.165, 0.0123], ["C", 0.8315, 0.4995, 0.0133], ["C", 0.0011, 0.835, 0.0127], ["C", 0.9971, 0.3317, 0.0114], ["Si", 0.1675, 0.6664, 0.0504], ["Si", 0.3323, 0.9998, 0.0496], ["Si", 0.1673, 0.1674, 0.0505], ["Si", 0.3336, 0.5003, 0.051], ["Si", 0.4998, 0.8333, 0.0496], ["Si", 0.499, 0.3325, 0.0495], ["Si", 0.6668, 0.667, 0.0495], ["Si", 0.8337, 0.9997, 0.05], ["Si", 0.6667, 0.166, 0.0499], ["Si", 0.8326, 0.4996, 0.0504], ["Si", 0.0002, 0.8337, 0.0502], ["Si", 0.9987, 0.3325, 0.05], ["C", 0.1667, 0.5, 0.0624], ["C", 0.3333, 0.8333, 0.0624], ["C", 0.1667, 1.0, 0.0624], ["C", 0.3333, 0.3333, 0.0624], ["C", 0.5, 0.6667, 0.0624], ["C", 0.5, 0.1667, 0.0624], ["C", 0.6667, 0.5, 0.0624], ["C", 0.8333, 0.8333, 0.0624], ["C", 0.6667, 1.0, 0.0624], ["C", 0.8333, 0.3333, 0.0624], ["C", 0.0, 0.6667, 0.0624], ["C", 0.0, 0.1667, 0.0624], ["Si", 0.1667, 0.5, 0.1], ["Si", 0.3333, 0.8333, 0.1], ["Si", 0.1667, 1.0, 0.1], ["Si", 0.3333, 0.3333, 0.1], ["Si", 0.5, 0.6667, 0.1], ["Si", 0.5, 0.1667, 0.1], ["Si", 0.6667, 0.5, 0.1], ["Si", 0.8333, 0.8333, 0.1], ["Si", 0.6667, 1.0, 0.1], ["Si", 0.8333, 0.3333, 0.1], ["Si", 0.0, 0.6667, 0.1], ["Si", 0.0, 0.1667, 0.1], ["C", 0.1667, 0.6667, 0.1125], ["C", 0.3333, 0.0, 0.1125], ["C", 0.1667, 0.1667, 0.1125], ["C", 0.3333, 0.5, 0.1125], ["C", 0.5, 0.8333, 0.1125], ["C", 0.5, 0.3333, 0.1125], ["C", 0.6667, 0.6667, 0.1125], ["C", 0.8333, 0.0, 0.1125], ["C", 0.6667, 0.1667, 0.1125], ["C", 0.8333, 0.5, 0.1125], ["C", 0.0, 0.8333, 0.1125], ["C", 0.0, 0.3333, 0.1125], ["Si", 0.1667, 0.6667, 0.15], ["Si", 0.3333, 0.0, 0.15], ["Si", 0.1667, 0.1667, 0.15], ["Si", 0.3333, 0.5, 0.15], ["Si", 0.5, 0.8333, 0.15], ["Si", 0.5, 0.3333, 0.15], ["Si", 0.6667, 0.6667, 0.15], ["Si", 0.8333, 0.0, 0.15], ["Si", 0.6667, 0.1667, 0.15], ["Si", 0.8333, 0.5, 0.15], ["Si", 0.0, 0.8333, 0.15], ["Si", 0.0, 0.3333, 0.15], ["C", 1.0, 0.5, 0.1624], ["C", 0.1667, 0.8333, 0.1624], ["C", 0.0, 0.0, 0.1624], ["C", 0.1667, 0.3333, 0.1624], ["C", 0.3333, 0.6667, 0.1624], ["C", 0.3333, 0.1667, 0.1624], ["C", 0.5, 0.5, 0.1624], ["C", 0.6667, 0.8333, 0.1624], ["C", 0.5, 1.0, 0.1624], ["C", 0.6667, 0.3333, 0.1624], ["C", 0.8333, 0.6667, 0.1624], ["C", 0.8333, 0.1667, 0.1624], ["Si", 1.0, 0.5, 0.2], ["Si", 0.1667, 0.8333, 0.2], ["Si", 0.0, 0.0, 0.2], ["Si", 0.1667, 0.3333, 0.2], ["Si", 0.3333, 0.6667, 0.2], ["Si", 0.3333, 0.1667, 0.2], ["Si", 0.5, 0.5, 0.2], ["Si", 0.6667, 0.8333, 0.2], ["Si", 0.5, 1.0, 0.2], ["Si", 0.6667, 0.3333, 0.2], ["Si", 0.8333, 0.6667, 0.2], ["Si", 0.8333, 0.1667, 0.2], ["C", 0.1667, 0.6667, 0.2125], ["C", 0.3333, 0.0, 0.2125], ["C", 0.1667, 0.1667, 0.2125], ["C", 0.3333, 0.5, 0.2125], ["C", 0.5, 0.8333, 0.2125], ["C", 0.5, 0.3333, 0.2125], ["C", 0.6667, 0.6667, 0.2125], ["C", 0.8333, 0.0, 0.2125], ["C", 0.6667, 0.1667, 0.2125], ["C", 0.8333, 0.5, 0.2125], ["C", 0.0, 0.8333, 0.2125], ["C", 0.0, 0.3333, 0.2125], ["H", 0.1667, 0.6667, 0.2338], ["H", 0.3333, 0.0, 0.2338], ["H", 0.1667, 0.1667, 0.2338], ["H", 0.3333, 0.5, 0.2338], ["H", 0.5, 0.8333, 0.2338], ["H", 0.5, 0.3333, 0.2338], ["H", 0.6667, 0.6667, 0.2338], ["H", 0.8333, 0.0, 0.2338], ["H", 0.6667, 0.1667, 0.2338], ["H", 0.8333, 0.5, 0.2338], ["H", 0.0, 0.8333, 0.2338], ["H", 0.0, 0.3333, 0.2338], ["O", 0.6766, 0.2583, 0.7691], ["O", 0.7642, 0.2687, 0.6258], ["O", 0.282, 0.4492, 0.6157], ["O", 0.0277, 0.545, 0.576], ["O", 0.8251, 0.0683, 0.7555], ["O", 0.9879, 0.6391, 0.9267], ["O", 0.2104, 0.2324, 0.8111], ["P", 0.5018, 0.0173, 0.936], ["O", 0.1668, 0.6866, 0.618], ["P", 0.8515, 0.2053, 0.6109], ["O", 0.7046, 0.8398, 0.5782], ["O", 0.0328, 0.0285, 0.9685], ["P", 0.6689, 0.3414, 0.9369], ["O", 0.8098, 0.2765, 0.6755], ["O", 0.3322, 0.6335, 0.9665], ["O", 0.8501, 0.6265, 0.6392], ["O", 0.9064, 0.4844, 0.8835], ["P", 0.7661, 0.0022, 0.9469], ["O", 0.9503, 0.1593, 0.8006], ["P", 0.3137, 0.4034, 0.8103], ["O", 0.347, 0.1525, 0.5759], ["O", 0.6959, 0.542, 0.7788], ["O", 0.1882, 0.3203, 0.8855], ["P", 0.3265, 0.4922, 0.9561], ["O", 0.0657, 0.2965, 0.8423], ["P", 0.0359, 0.9291, 0.6801], ["O", 0.1473, 0.9606, 0.9304], ["O", 0.394, 0.9374, 0.6915], ["O", 0.8239, 0.197, 0.5787], ["O", 0.1576, 0.2041, 0.9303], ["O", 0.0768, 0.1654, 0.6123], ["P", 0.9554, 0.4717, 0.9095], ["O", 0.8057, 0.061, 0.6208], ["O", 0.8235, 0.1368, 0.967], ["O", 0.2991, 0.1566, 0.9661], ["O", 0.1058, 0.2214, 0.7583], ["O", 0.0899, 0.4859, 0.7097], ["O", 0.5443, 0.6449, 0.6194], ["O", 0.0714, 0.8815, 0.7041], ["O", 0.0731, 0.3076, 0.6598], ["O", 0.5863, 0.6127, 0.6792], ["O", 0.4907, 0.0231, 0.5754], ["P", 0.6795, 0.234, 0.6539], ["O", 0.6454, 0.0111, 0.9306], ["O", 0.6187, 0.2919, 0.5775], ["O", 0.5494, 0.7269, 0.722], ["O", 0.8312, 0.6957, 0.5775], ["O", 0.4627, 0.3763, 0.7505], ["P", 0.4584, 0.4965, 0.6096], ["O", 0.9334, 0.1721, 0.7018], ["O", 0.4637, 0.4956, 0.9679], ["O", 0.4936, 0.009, 0.9675], ["O", 0.814, 0.3041, 0.7247], ["O", 0.1903, 0.3649, 0.9694], ["P", 0.535, 0.4819, 0.7712], ["P", 0.8391, 0.836, 0.5892], ["O", 0.4695, 0.512, 0.5762], ["O", 0.3116, 0.5254, 0.7379], ["P", 0.9603, 0.1817, 0.7677], ["P", 0.8337, 0.6308, 0.7576], ["O", 0.665, 0.0585, 0.7043], ["P", 0.0492, 0.1615, 0.8232], ["O", 0.2985, 0.6727, 0.576], ["O", 0.0726, 0.8862, 0.6509], ["O", 0.6014, 0.0614, 0.657], ["O", 0.3355, 0.4307, 0.8426], ["O", 0.8875, 0.5113, 0.7555], ["O", 0.5266, 0.6292, 0.7678], ["P", 0.1984, 0.4154, 0.8581], ["O", 0.2071, 0.3315, 0.7033], ["O", 0.8649, 0.8441, 0.6697], ["O", 0.864, 0.8493, 0.6188], ["O", 0.947, 0.759, 0.7713], ["O", 0.9968, 0.524, 0.9692], ["O", 0.5472, 0.1793, 0.9295], ["O", 0.6769, 0.3242, 0.9683], ["O", 0.4123, 0.7853, 0.7571], ["O", 0.5581, 0.8343, 0.6773], ["O", 0.3252, 0.4701, 0.9265], ["P", 0.227, 0.4889, 0.7111], ["O", 0.0724, 0.4531, 0.9202], ["O", 0.9736, 0.9655, 0.576], ["O", 0.1675, 0.8148, 0.5749], ["O", 0.4669, 0.3667, 0.6151], ["O", 0.005, 0.0326, 0.8388], ["P", 0.1576, 0.0761, 0.9467], ["O", 0.4675, 0.1212, 0.6182], ["P", 0.5173, 0.6835, 0.6918], ["P", 0.2738, 0.3128, 0.909], ["O", 0.0072, 0.3488, 0.612], ["O", 0.137, 0.7919, 0.9681], ["O", 0.8682, 0.9952, 0.9291], ["O", 0.6036, 0.3104, 0.6593], ["O", 0.8122, 0.3521, 0.9277], ["P", 0.4463, 0.678, 0.7481], ["O", 0.3436, 0.5983, 0.6905], ["O", 0.9506, 0.3326, 0.7677], ["O", 0.6414, 0.4572, 0.9302], ["O", 0.3761, 0.9061, 0.9227], ["O", 0.0912, 0.0973, 0.6785], ["P", 0.9995, 0.6588, 0.9559], ["O", 0.7714, 0.6394, 0.7319], ["O", 0.681, 0.8652, 0.9664], ["O", 0.8674, 0.6676, 0.9678], ["O", 0.1582, 0.3431, 0.5751], ["O", 0.4644, 0.4292, 0.8009], ["P", 0.9028, 0.7773, 0.6445], ["P", 0.5351, 0.9665, 0.6832], ["P", 0.1662, 0.6803, 0.5895], ["O", 0.2575, 0.4874, 0.7977], ["P", 0.0787, 0.2356, 0.6837], ["O", 0.3943, 0.2899, 0.9049], ["P", 0.4802, 0.1524, 0.5903], ["P", 0.8192, 0.3449, 0.7578], ["O", 0.202, 0.547, 0.8659], ["P", 0.8074, 0.2071, 0.7028], ["P", 0.1392, 0.3175, 0.6063]]}, "definitions": "The barrier for holes is the channel's valence edge less the insulator's, and that for electrons is the insulator's conduction edge less the channel's. By our own rule, the glass's valence edge passes over one filled level for every 20 anions, which in oxides usually puts it 0.2 to 0.7 eV under the highest, and with nitrogen can put it further. Its conduction edge passes over up to as many empty levels that are spread over fewer than ten atoms.", "notes_on_the_results": {"why_null": "Most of this design's stacks have no gap, so charge can cross their interfaces and pin the line-up. The mean barriers are left null, as are those of each stack with no gap."}, "run_times": ["r²SCAN and HSE06 on the channel's crystal (8 atoms): 8 s on 16 vCPUs (Intel Xeon).", "melt, quench and vibrations of the glass with PET-MAD, 6 runs (112 atoms): 2,227 to 4,585 s each on 4 vCPUs (AMD EPYC).", "r²SCAN relaxation of the glass in the DFT code, 6 runs (112 atoms): 419 to 1,302 s each on 16 vCPUs (AMD EPYC, Intel Xeon).", "levels of the glass in the DFT code, once with HSE06 and twice with dielectric-dependent PBE0, 6 runs (112 atoms): 231 to 445 s each on 16 vCPUs (AMD EPYC, Intel Xeon).", "melt and quench of the insulator on the channel with PET-MAD, 10 runs (285 atoms): 599 to 1,990 s each on 16 vCPUs (AMD EPYC, Intel Xeon).", "r²SCAN relaxation of the stack in the DFT code, 10 runs (381 atoms): 326 to 867 s each on 16 vCPUs (AMD EPYC, Intel Xeon)."]}